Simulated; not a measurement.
{"formula": "K2Cd2Te2S", "space_group": "C2/m", "property": "band gap", "method": {"name": "HSE06, without phonons or spin–orbit coupling, but for the values that name the coupling", "program": "dft", "known_error": "In our tests on 150 semiconductors to which it gave 1 to 4 eV, HSE06 missed the measured gap by 0.3 eV on average, and was up to about 1 eV too narrow in ionic ones."}, "notes": ["The change that spin–orbit coupling makes to the gap is from HSE06 made self-consistent with it.", "In our tests on 16 gaps under 4 eV, HSE06 with the coupling was 0.2 eV narrower than measured on average, and it can be 1 eV narrower in an ionic crystal."], "structure": {"cell": {"a": 14.472, "b": 4.523, "c": 8.132, "beta": 121.36}, "sites": [["K", "4i", 0.4449, 0, 0.6963], ["Cd", "4i", 0.1903, 0, 0.0796], ["Te", "4i", 0.1827, 0, 0.7112], ["S", "2a", 0, 0, 0]], "relaxed_in": "r²SCAN+rVV10", "starting_structure": "a calculated one from the Alexandria database"}, "values": {"band_gap_eV": 2.44, "gap_type": "direct", "valence_top_at": "Γ", "conduction_bottom_at": "Γ", "least_direct_gap_eV": 2.44, "band_gap_with_spin_orbit_eV": 2.23, "least_direct_gap_with_spin_orbit_eV": 2.23}, "ground_state": {"method": "r²SCAN+rVV10", "program": "dft", "energy_above_hull_meV_per_atom": 4, "band_gap_eV": 2.06, "band_gap_with_spin_orbit_eV": 1.89, "magnetic_order": "none"}, "run_times": {"this_property": ["HSE06 single point with band energies (7 atoms, 45 k-points, bands at 10 k-points): 24 s on 16 vCPUs (Intel Xeon).", "HSE06 single point (7 atoms, 24 k-points): 12 s on 16 vCPUs (Intel Xeon).", "HSE06+SOC single point (7 atoms, 24 k-points): 49 s on 16 vCPUs (Intel Xeon).", "Together these used 23 vCPU-minutes."]}}